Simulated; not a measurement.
{"formula": "LiTlPuCl6", "space_group": "P-31c", "property": "relaxed structure and formation energy", "method": {"name": "r²SCAN+U (U = 1 eV on Pu)", "program": "dft", "known_error": "On 18 oxides and halides of Np and Pu in our tests, each left out of the fit of its elements' energies, it missed measured formation enthalpies by 0.04 eV per atom on average, but, partly against estimated enthalpies, it put some halides 0.05 to 0.27 too low."}, "notes": ["A learned potential took the relaxation's first steps, and DFT finished it. No distortion of lower symmetry was looked for, except any that an order of spins or orbitals brings, so the crystal may be unstable against one.", "The values with spin–orbit coupling rest on a further run, with no atom moved and the spins started along c. All the others leave it out.", "The hull is built from a list of measured and predicted phases of these elements, in the same method. Most of those were relaxed by a learned potential and then loosely by DFT, which in a few left the potential's cell as it was.", "The energies of the metals with a U, and of O₂, F₂ and Cl₂, each have a shift that is fitted to measured formation enthalpies.", "The density takes Pu's mass number as 244.", "The formation energy is relative to bcc Li, hcp Tl, Pu's fitted energy and Cl₂'s fitted energy.", "Our list of phases has no other structure of this formula, so none was compared.", "The moments on plutonium are the spins alone, without the orbital moment, which opposes the spin and is usually as large or larger. The real moments on plutonium, and their order, may be quite different, or they may vanish.", "Plutonium has no stable isotope, so this crystal is radioactive.", "The formation energy isn't corrected for spin–orbit coupling.", "In our tests on NpO₂ and PuO₂, the gap in r²SCAN+U was 0.9 to 1.4 eV too narrow (against the measured gaps in McCleskey et al., J. Appl. Phys. 113, 013515, 2013).", "r²SCAN+U can choose the wrong magnetic order, or give one to a crystal that really has none."], "caution": "Some of these results are doubtful; see the notes after them.", "structure": {"cell": {"a": 6.753, "c": 13.933}, "sites": [["Li", "2c", "1/3", "2/3", 0.25], ["Tl", "2b", 0, 0, 0], ["Pu", "2d", "2/3", "1/3", 0.25], ["Cl", "12i", -0.0027, 0.3655, 0.6447]], "relaxed_in": "r²SCAN+U (U = 1 eV on Pu)", "before_relaxation": {"source": "a calculated one from the Alexandria database", "space_group": "P-31c", "cell": {"a": 6.785, "c": 14.193}, "sites": [["Li", "2c", "1/3", "2/3", 0.25], ["Tl", "2b", 0, 0, 0], ["Pu", "2d", "2/3", "1/3", 0.25], ["Cl", "12i", 0.0014, 0.3674, 0.6459]]}}, "values": {"formation_energy_eV_per_atom": -1.872, "energy_above_hull_meV_per_atom": 12, "band_gap_eV": 1.31, "gap_is_direct": false, "least_direct_gap_eV": 1.36, "density_g_per_cm3": 4.03, "volume_Å3_per_atom": 30.57, "magnetic_order": "ferromagnetic", "kind_of_order_is_decided_in_this_method": false, "net_moment_μB_per_formula_unit": 4.0, "band_gap_with_spin_orbit_eV": 1.38, "dimensions_of_bonding": 3, "is_polar": false, "nearest_neighbours_Å": {"Li–Cl": 2.59, "Pu–Cl": 2.61, "Tl–Cl": 3.19}, "neighbours": {"Li": "6 Cl at 2.59 Å [LiCl₆ octahedron, angles 83 to 95°]", "Tl": "6 Cl at 3.19 Å [TlCl₆ octahedron, angles 84 to 96°]", "Pu": "6 Cl at 2.61 Å [PuCl₆ octahedron, angles 82 to 95°]", "Cl": "1 Li at 2.59 Å, 1 Pu at 2.61 Å and 1 Tl at 3.19 Å"}, "shortest_distances_of_other_pairs_Å": {"Li–Pu": 3.9}, "lowest_mixture_of_other_formulas": [{"formula": "Tl2PuCl6", "space_group": "P2_1/c", "share_of_atoms": 0.333, "formation_energy_eV_per_atom": -1.707, "structure_is_by_analogy": true}, {"formula": "PuCl3", "space_group": "P6_3/m", "share_of_atoms": 0.296, "formation_energy_eV_per_atom": -2.461, "structure_is_from": "the Materials Project"}, {"formula": "LiCl", "space_group": "Fm-3m", "share_of_atoms": 0.222, "formation_energy_eV_per_atom": -2.059, "structure_is_from": "the Materials Project"}, {"formula": "TlCl3", "space_group": "C2/m", "share_of_atoms": 0.148, "formation_energy_eV_per_atom": -0.859, "structure_is_from": "the Materials Project"}], "energy_above_that_mixture_meV_per_atom": 12}, "notes_on_the_results": {"notes": ["The lowest orders that were compared lie within 1 meV per magnetic atom of each other, so in this method the crystal would order only below about 10 K, if at all, unless other pairs of spins couple more strongly.", "Through its 6 Cl, Li shares edges with 3 Pu, and corners with 6 Tl. Through its 6 Cl, Tl shares corners with 6 Li and 6 Pu. Through its 6 Cl, Pu shares edges with 3 Li, and corners with 6 Tl.", "The relaxed crystal is itself among the listed phases, one from Alexandria.", "The magnetic order is undecided, since the lowest states are too close to rank with confidence.", "An order of the f orbitals strains the crystal by up to 1.2% and shifts atoms by up to 0.05 Å, which is averaged out in the structure that is given.", "Occupations of the f shells' natural orbitals, out of 1 for each spin, with U = 1 eV on Pu: Pu, majority 0.99 × 4, 0.20, 0.18, 0.09 and minority 0.12, 0.11, 0.09, 0.04 × 2, 0.03, 0.00. These 5f orbitals are found without spin–orbit coupling, which would mix them, so the real states are combinations of them.", "The electrons with a U may settle in several states, and this is the lowest that a search found in this cell. The orbitals with a U have less symmetry than the starting structure, and the atoms were free to follow. An order of f orbitals can distort a crystal far more here than it really does.", "The band gap runs from the top of the valence bands at Γ in the minority spin to the bottom of the conduction bands at M in the other. The least direct gap within one spin lies at a point near k = (0.33, 0.33, 0.33). Here k is in the reciprocal axes of the conventional cell."]}, "run_times": {"relaxation_and_ground_state": ["The learned potential PET-OMat, first guess at the structure, which DFT may not use (18 atoms): 6 s on 4 vCPUs (AMD EPYC).", "r²SCAN+U single point, 11 runs (18 atoms, spin-polarised): from 31 s (12 k-points, light settings) to 3.5 min (32 k-points) on 4 vCPUs (Intel Xeon), summing to 16 min.", "r²SCAN+U single point, 7 runs (36 atoms, spin-polarised, light settings): from 20 s (6 k-points) to 39 s (8 k-points) on 16 vCPUs, summing to 3.1 min.", "r²SCAN+U search for the lowest filling of the orbitals, 3 runs (18 atoms, 9 k-points, spin-polarised, light settings): 28 s to 4.8 min each on 4 vCPUs (Intel Xeon), summing to 8.2 min.", "r²SCAN+U relaxation, 5 runs (18 atoms, spin-polarised): from 1.8 min (75 k-points, 2 steps) to 6.8 min (16 k-points, 10 steps) on 16 vCPUs, summing to 19 min.", "r²SCAN+U single point with band energies, 3 runs (18 atoms, spin-polarised): from 35 s (12 k-points, bands at 13 k-points) to 90 s (75 k-points, bands at 32 k-points) on 16 vCPUs, summing to 3.1 min.", "r²SCAN+U+SOC single point with band energies (18 atoms, 12 k-points, bands at 13 k-points): 4.2 min on 16 vCPUs (Intel Xeon).", "Together these used 9.5 vCPU-hours."]}}